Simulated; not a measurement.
{"formula": "Zn2Sn2AsP3", "space_group": "C2", "property": "Seebeck coefficient against doping and temperature", "of": {"carriers": "electrons"}, "method": {"name": "Boltzmann equation at a constant relaxation time, on HSE06's bands with spin–orbit coupling, as our own script fitted them to its levels and r²SCAN's", "program": "The DFT code and BoltzTraP2 26.3.1", "known_error": "In our tests on 16 doped crystals with gaps under 1 eV in r²SCAN, it missed 66 measured coefficients by 20 μV/K in the median, and nine in ten by under 70."}, "notes": ["BoltzTraP2 interpolated the bands from 587 k-points that symmetry leaves distinct, and misses further points near the edges by about 2 meV.", "Each mass is that of one parabolic band with as many electrons and the same conductivity or Seebeck coefficient.", "The values without an axis are for grains of all orientations side by side. In so low a symmetry the axes are the conductivity's principal ones, which are found anew at each doping and temperature.", "While one sign of carrier conducts, the coefficient depends on how the relaxation time changes with energy, and not on its length. The second set of values has scattering in proportion to the density of states, which in doped crystals missed measurements by more, nearly always falling short, and sometimes had the wrong sign.", "Doping only moves the Fermi level in the static crystal's bands, which is crude at 10²¹ per cm³. Phonon drag and polarons are left out, and whether the crystal can be so doped or so heated isn't calculated."], "caution": "Some of these results are doubtful; see the notes after them.", "structure": {"cell": {"a": 12.781, "b": 5.695, "c": 5.71, "beta": 116.55}, "sites": [["Zn", "4c", 0.1293, 0, 0.8695], ["Sn", "4c", 0.1256, 0.512, 0.379], ["As", "2a", 0, 0.229, 0], ["P", "2b", 0, 0.7797, 0.5], ["P", "4c", 0.2501, 0.2582, 0.7693]], "relaxed_in": "r²SCAN", "starting_structure": "a calculated one from the Open Quantum Materials Database"}, "values": {"net_doping_per_cm3": [1e+18, 1e+19, 1e+20, 1e+21], "seebeck_coefficient_microvolt_per_K": {"300 K": [-200, -66, -87, null], "600 K": [-315, -171, -154, null], "900 K": [-465, -300, -214, null]}, "seebeck_coefficient_with_scattering_by_density_of_states_microvolt_per_K": {"300 K": [-152, -24, 39, null], "600 K": [-232, -63, 45, null], "900 K": [-310, -127, 8, null]}, "seebeck_coefficient_by_axis_microvolt_per_K": {"best conducting": {"300 K": [-200, -66, -86, null], "600 K": [-314, -170, -154, null], "900 K": [-466, -301, -217, null]}, "second": {"300 K": [-200, -65, -88, null], "600 K": [-314, -172, -156, null], "900 K": [-468, -303, -218, null]}, "third": {"300 K": [-201, -66, -86, null], "600 K": [-316, -171, -151, null], "900 K": [-463, -296, -207, null]}}, "conductivity_over_relaxation_time_1e18_per_ohm_m_s": {"300 K": [0.27, 2.3, 14, null], "600 K": [0.23, 2.0, 12, null], "900 K": [0.17, 1.5, 11, null]}, "conductivity_over_relaxation_time_by_axis_1e18_per_ohm_m_s": {"best conducting": {"300 K": [0.28, 2.4, 14, null], "600 K": [0.24, 2.1, 13, null], "900 K": [0.17, 1.6, 12, null]}, "second": {"300 K": [0.28, 2.3, 14, null], "600 K": [0.23, 2.0, 13, null], "900 K": [0.17, 1.5, 11, null]}, "third": {"300 K": [0.25, 2.1, 13, null], "600 K": [0.21, 1.8, 12, null], "900 K": [0.15, 1.4, 10, null]}}, "undoped_seebeck_coefficient_microvolt_per_K": {"900 K": -389}, "undoped_seebeck_coefficient_with_scattering_by_density_of_states_microvolt_per_K": {"900 K": -749}, "undoped_seebeck_coefficient_by_axis_microvolt_per_K": {"best conducting": {"900 K": -320}, "second": {"900 K": -396}, "third": {"900 K": -465}}, "undoped_conductivity_over_relaxation_time_1e18_per_ohm_m_s": {"900 K": 0.00092}, "undoped_conductivity_over_relaxation_time_by_axis_1e18_per_ohm_m_s": {"best conducting": {"900 K": 0.001}, "second": {"900 K": 0.00093}, "third": {"900 K": 0.00082}}, "undoped_carriers_of_each_sign_per_cm3": {"900 K": 4000000000000000.0}, "fermi_level_above_the_conduction_band_bottom_eV": {"300 K": [0.02, 0.15, 0.35, null], "600 K": [-0.04, 0.12, 0.31, null], "900 K": [-0.16, 0.03, 0.25, null]}, "conductivity_mass_in_electron_masses": {"300 K": [0.1, 0.13, 0.21, null], "600 K": [0.12, 0.14, 0.23, null], "900 K": [0.17, 0.19, 0.26, null]}, "seebeck_mass_in_electron_masses": {"300 K": [0.096, 0.1, 0.66, null], "600 K": [0.12, 0.17, 0.68, null], "900 K": [0.27, 0.34, 0.78, null]}, "highest_power_factor_over_relaxation_time_1e10_W_per_m_K2_s": {"300 K": 15, "600 K": 56, "900 K": 100}, "doping_at_that_power_factor_per_cm3": {"300 K": 6e+20, "600 K": 7e+20, "900 K": 9e+20}, "seebeck_coefficient_at_that_power_factor_microvolt_per_K": {"300 K": -53, "600 K": -97, "900 K": -124}, "with_a_coefficient_of_at_least_100_microvolt_per_K": {"highest_power_factor_over_relaxation_time_1e10_W_per_m_K2_s": {"300 K": 1.2, "600 K": 55}, "doping_at_that_power_factor_per_cm3": {"300 K": 2e+18, "600 K": 6e+20}, "seebeck_coefficient_at_that_power_factor_microvolt_per_K": {"300 K": -142, "600 K": -100}}, "gap_of_these_bands_eV": 1.37}, "ground_state": {"method": "r²SCAN", "program": "dft", "energy_above_hull_meV_per_atom": 3, "magnetic_order": "none"}, "notes_on_the_results": {"notes": ["The bands are r²SCAN's, corrected by a fit to HSE06's own levels at 49 k-points. Near the edges the fit misses a point that is left out of it by about 4 meV, on average.", "The bands have a gap of 1.37 eV, against a gap of 0.96 eV in r²SCAN with spin–orbit coupling.", "Within 0.3 eV of their bottom, the conduction bands have minima at Γ (one valley) and at the zone-boundary point k = (0.5, 0.5, −0.5) (2 valleys, 0.29 eV higher). Here k is in the reciprocal axes of the conventional cell. Valleys with a barrier of under 15 meV between them count as one.", "The undoped values hang on the gap, and the coefficient above all on the assumption that electrons and holes have the same relaxation time. At 900 K they hold only for a perfect crystal, since a real one's defects can outnumber so few carriers. At 300 and 600 K the gap is too wide for the sums to give them.", "A null Seebeck coefficient at one doping is where the Fermi level would lie over 0.5 eV beyond the gap, which wasn't calculated.", "The highest power factor is sought among the dopings of 10¹⁷ to 10²¹ per cm³ that give the coefficient the carriers' own sign, and leave the Fermi level within 0.5 eV of the gap. At 300, 600 and 900 K it is still rising at one of those limits. At 300 and 600 K its coefficient is under 100 μV/K in size, so the carriers' own conduction of heat would leave a poor thermoelectric.", "The remaining notes are on the crystal's structure and ground state.", "At its size, the gap in r²SCAN is typically 20 to 40% too narrow, by our tests, and can be under half the real one."]}, "run_times": {"this_property": ["r²SCAN+SOC single point with band energies, 10 runs (8 atoms, 96 k-points): from 14 s (bands at 10 k-points) to 44 s (bands at 131 k-points) on 16 vCPUs (AMD EPYC), summing to 4.3 min.", "Gaussian-process model of a hybrid's correction to the bands, 3 runs: 2 to 3 s each on 4 vCPUs (AMD EPYC), summing to 7 s.", "HSE06+SOC single point with band energies, 2 runs (8 atoms, 3×3×3 k-mesh, light settings): 2.8 min (bands at 17 k-points) and 3.3 min (bands at 22 k-points) on 16 vCPUs (AMD EPYC).", "BoltzTraP2, band interpolation and Boltzmann transport (8 atoms, 14 bands, 587 irreducible k-points): 30 s on 4 vCPUs (AMD EPYC).", "BoltzTraP2, band interpolation and search for valleys (8 atoms, 14 bands, 587 irreducible k-points): 27 s on 4 vCPUs (AMD EPYC).", "Together these used 2.8 vCPU-hours."]}}